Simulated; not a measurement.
{"formula": "Cs3TiBr6", "space_group": "C2/c", "property": "band gap", "method": {"name": "HSE06, without phonons or spin–orbit coupling", "program": "dft", "known_error": "In our tests on 44 magnetic insulators of 3d metals, HSE06 missed the measured gap, mostly an edge of absorption, by 0.7 eV on average, and was usually too wide."}, "notes": ["The least direct gap is taken within one spin.", "Excitations within a partly filled d shell can absorb light far below this gap.", "Coordinates of k are in the reciprocal axes of the conventional cell.", "The remaining notes are on the crystal's structure and ground state.", "The crystal's structure is within 0.1 Å of space group R-3c.", "r²SCAN+U+rVV10 can choose the wrong magnetic order, or give one to a crystal that really has none.", "A U can give moments to a compound with one d electron that really has none, as it does the metal SrVO₃, and VO₂, whose ions really pair.", "With a U, an order of the d orbitals can distort a crystal far more than it really does."], "caution": "The crystal's structure or ground state is in some doubt; see the notes after the results.", "structure": {"cell": {"a": 13.192, "b": 13.16, "c": 9.356, "beta": 90.21}, "sites": [["Cs", "4e", 0, 0.1085, 0.25], ["Cs", "8f", 0.1802, 0.4288, 0.3909], ["Ti", "4c", 0.25, 0.25, 0], ["Br", "8f", 0.079, 0.3412, 0.0564], ["Br", "8f", 0.1461, 0.0912, 0.9205], ["Br", "8f", 0.239, 0.3196, 0.7365]], "relaxed_in": "r²SCAN+U+rVV10 (U = 1.4 eV on Ti)", "starting_structure": "a calculated one from the Alexandria database"}, "values": {"band_gap_eV": 2.71, "gap_type": "indirect, but nearly direct", "valence_top_at": "zone-boundary point k = (1, 0, 0)", "conduction_bottom_at": "zone-boundary point k = (0.5, 0.5, −0.5)", "least_direct_gap_eV": 2.73, "least_direct_gap_at": "zone-boundary point k = (1, 0, 0)", "sizes_of_the_largest_moments_within_atomic_spheres_μB": {"Ti": 0.88}}, "ground_state": {"method": "r²SCAN+U+rVV10", "program": "dft", "energy_above_hull_meV_per_atom": 31, "band_gap_eV": 1.78, "magnetic_order": "ferromagnetic", "kind_of_order_is_decided_in_this_method": false}, "notes_on_the_results": {"notes": ["Both edges belong to the majority spin.", "The remaining notes are on the crystal's structure and ground state.", "The crystal's relaxation began in space group R-3c with 20 atoms in the primitive cell, and didn't keep that symmetry.", "The magnetic order is undecided, since the lowest states are too close to rank with confidence. The spins lie 8.1 Å or more apart and hardly couple, so they would be paramagnetic at all but the lowest temperatures."]}, "run_times": {"this_property": ["HSE06 single point with band energies (20 atoms, 12 k-points, bands at 3 k-points, spin-polarised): 88 s on 32 vCPUs (Intel Xeon)."]}}